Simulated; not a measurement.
{"formula": "LiCa2InCl6", "space_group": "R3", "property": "effective masses", "method": {"name": "r²SCAN+rVV10 without spin–orbit coupling or phonons, as the bare bands' conductivity masses, averaged over each edge's carriers at 300 K", "program": "The DFT code and BoltzTraP2 26.3.1", "known_error": "We have no test on bands as narrow as its holes', whose masses depend strongly on the functional, and whose real carriers often hop as small polarons, while in our tests the electrons' masses of 12 semiconductors were 8% off HSE06's."}, "notes": ["A carrier's mass is the harmonic mean over directions.", "The distance to the next band is the least at one k-point, among the states within 0.1 eV of the edge.", "Spin–orbit coupling on its heavy atoms can change the masses markedly.", "Coordinates of k are in the reciprocal axes of the conventional cell.", "The remaining notes are on the crystal's structure and ground state.", "The gap of a halide in r²SCAN+rVV10 is typically 25 to 35% too narrow, by our tests."], "values": {"electron_mass_mₑ": 1.1, "electron_masses_by_direction_mₑ": {"in the ab plane": 1.4, "along c": 0.82}, "electron_density_of_states_mass_mₑ": 1.1, "effective_density_of_conduction_states_at_300_K_per_cm3": 2.9e+19, "conduction_bottom_at": "zone-boundary point k = (0, 0, 1.5)", "distance_to_the_next_conduction_band_eV": 1.25, "hole_mass_mₑ": 4.5, "hole_masses_by_direction_mₑ": {"in the ab plane": 8.6, "along c": 2.3}, "hole_density_of_states_mass_mₑ": 9.5, "effective_density_of_valence_states_at_300_K_per_cm3": 7.4e+20, "valence_top_at": "near k = (0.14, 0.14, 1.5)", "distance_to_the_next_valence_band_eV": 1.6}, "structure": {"cell": {"a": 7.021, "c": 18.617}, "sites": [["Li", "3a", 0, 0, 0], ["Ca", "3a", 0, 0, 0.1952], ["Ca", "3a", 0, 0, 0.6792], ["In", "3a", 0, 0, 0.4655], ["Cl", "9b", 0.0037, 0.3392, 0.2662], ["Cl", "9b", 0.0908, 0.7375, 0.7605]], "relaxed_in": "r²SCAN+rVV10", "starting_structure": "a calculated one from the Alexandria database"}, "ground_state": {"method": "r²SCAN+rVV10", "program": "dft", "energy_above_hull_meV_per_atom": 57, "magnetic_order": "none"}, "run_times": {"this_property": ["r²SCAN+rVV10 single point with band energies, 2 runs (10 atoms, 50 k-points): 12 s (bands at 40 k-points) and 12 s (bands at 1 k-point) on 4 vCPUs (Intel Xeon).", "r²SCAN+rVV10 single point with band energies, 4 runs (10 atoms, 50 k-points): from 5 s (bands at 93 k-points) to 17 s (bands at 254 k-points) on 16 vCPUs, summing to 48 s.", "BoltzTraP2, band interpolation and Boltzmann transport (10 atoms, 2 bands, 359 irreducible k-points): 4 s on 4 vCPUs (Intel Xeon).", "Together these used 15 vCPU-minutes."]}}